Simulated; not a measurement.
{"formula": "CrO(SeO4)", "space_group": "P-1", "property": "lattice thermal conductivity", "of": {"temperature_K": 600}, "method": {"name": "the phonons' Boltzmann equation with three-phonon, four-phonon and isotope scattering but none by spins, and wave-like tunnelling between branches, on forces from r²SCAN", "program": "The DFT code, phono3py 4.13 and FourPhonon 1.3, with our own scripts for the force constants", "known_error": "In our test of r²SCAN near 300 K on 7 crystals with such strongly damped phonons, it was typically a factor of 1.4 from the measured value, and mostly too low. None of those was a metal or a magnet, or held hydrogen."}, "notes": ["The crystal is taken as perfectly ordered, and any mixing of its elements on one kind of site, as in a solid solution, would usually lower the conductivity, and greatly if their masses differ widely.", "The conductivity is a mean over directions, for the perfect lattice as it is at 0 K, whether or not that survives to this temperature.", "The force constants were fitted to the forces in 68 randomly displaced supercells, with Born charges found by perturbation theory with PBEsol+U, on the crystal as relaxed in that, with a U of 2.8 eV on Cr.", "The forces are those of the antiferromagnetic state that was calculated, at 0 K. Heat that the spins carry is left out, and so is their scattering of phonons. That scattering would lower the lattice's part, above all where the spins are disordered. In our test at 300 K, MnF₂, MnO and MnTe, and NiO and Fe₂O₃ with a U, came out at 0.7 to 1.4 times their measured conductivities, but Cr₂O₃ at 3.4 times.", "The strongest bonds set the cubic forces' share, which says little of a loosely held atom.", "The carriers' medians are weighted by the heat that each mode carries, and that of the free path needn't be the product of the other two. These medians follow whichever modes still carry the heat, so more scattering can raise them.", "Branches are counted from the lowest at each wavevector.", "The phonons' mesh has 567 wavevectors, and a listed mode's share of the heat is that of all its equivalent wavevectors together. The modes nearest Γ also stand for the longer waves that the mesh misses, so their shares, and those of the lowest frequencies, depend on the mesh. The four-phonon rates are sampled at random, so the lifetime and share of a mode that is scattered mostly that way can be far off.", "Tunnelling between branches is in the conductivity, and is left out of the shares of the heat and of the medians.", "An element's sites are numbered in the order in which the structure lists them.", "The heat capacity and the diffusivity too are the vibrations' alone.", "Wavevectors q are in the reciprocal axes of the conventional cell.", "The remaining notes are on the crystal's structure and ground state.", "r²SCAN can choose the wrong magnetic order, or give one to a crystal that really has none."], "caution": "Some of these results are doubtful; see the notes after them.", "structure": {"cell": {"a": 5.242, "b": 5.265, "c": 7.008, "alpha": 109.67, "beta": 109.46, "gamma": 91.14}, "sites": [["Cr", "1a", 0, 0, 0], ["Cr", "1b", 0, 0, 0.5], ["Se", "2i", 0.3788, 0.6244, 0.2512], ["O", "2i", 0.0442, 0.9585, 0.7419], ["O", "2i", 0.2507, 0.7336, 0.0482], ["O", "2i", 0.2748, 0.7575, 0.4583], ["O", "2i", 0.2855, 0.3237, 0.6558], ["O", "2i", 0.3174, 0.2908, 0.1579]], "relaxed_in": "r²SCAN", "starting_structure": "a calculated one from the Alexandria database"}, "values": {"conductivity_W_per_m_K": 2.4, "conductivity_by_axis_W_per_m_K": {"a": 2.1, "b": 2.1, "c": 3.0}, "principal_conductivities_W_per_m_K": [1.5, 2.6, 3.0], "isotopically_pure_conductivity_W_per_m_K": 2.4, "conductivity_in_100_nm_grains_W_per_m_K": 2.2, "conductivity_by_axis_within_one_100_nm_grain_W_per_m_K": {"a": 1.9, "b": 1.9, "c": 2.8}, "frequency_below_which_heat_is_carried_in_100_nm_grains_cm-1": {"50%": 97, "90%": 477}, "percent_of_heat_by_the_lowest_three_branches_in_100_nm_grains": 55, "lattice_thermal_diffusivity_mm2_per_s": 0.77, "isochoric_heat_capacity_MJ_per_m3_K": 3.08, "heat_carriers": {"median_free_path_nm": 3.0, "median_speed_km_per_s": 3.2, "median_lifetime_ps": 1.1, "percent_of_heat_capacity_that_carries_half_the_heat": 1.9}, "frequency_below_which_heat_is_carried_cm-1": {"50%": 83, "90%": 410}, "percent_of_heat_by_frequency_cm-1": {"0 to 100": 57, "100 to 200": 19, "200 to 300": 7, "300 to 400": 6, "400 to 500": 3, "500 to 600": 5, "over 600": 4}, "percent_of_heat_by_branch": {"1": 20, "2": 27, "3": 12, "4": 5, "5": 3, "6": 2, "7 to 42": 31}, "modes_that_carry_the_most_heat": [{"branch": 2, "at": "q = (0, 0, 1/7)", "equivalent_wavevectors": 2, "frequency_cm-1": 33, "speed_km_per_s": 5.9, "lifetime_ps": 9.6, "percent_of_heat": 2.9}, {"branch": 2, "at": "q = (0, 1/9, 0)", "equivalent_wavevectors": 2, "frequency_cm-1": 27, "speed_km_per_s": 3.9, "lifetime_ps": 20, "percent_of_heat": 2.6}, {"branch": 2, "at": "q = (0, 1/9, −1/7)", "equivalent_wavevectors": 2, "frequency_cm-1": 33, "speed_km_per_s": 4.5, "lifetime_ps": 12, "percent_of_heat": 2.2}, {"branch": 1, "at": "q = (0, 1/9, 0)", "equivalent_wavevectors": 2, "frequency_cm-1": 26, "speed_km_per_s": 3.4, "lifetime_ps": 16, "percent_of_heat": 1.7}, {"branch": 2, "at": "q = (1/9, 0, 0)", "equivalent_wavevectors": 2, "frequency_cm-1": 28, "speed_km_per_s": 3.6, "lifetime_ps": 14, "percent_of_heat": 1.6}, {"branch": 1, "at": "q = (1/9, 0, −1/7)", "equivalent_wavevectors": 2, "frequency_cm-1": 25, "speed_km_per_s": 3.2, "lifetime_ps": 16, "percent_of_heat": 1.5}, {"branch": 3, "at": "q = (0, 0, 1/7)", "equivalent_wavevectors": 2, "frequency_cm-1": 56, "speed_km_per_s": 7.2, "lifetime_ps": 3.2, "percent_of_heat": 1.4}, {"branch": 1, "at": "q = (0, 0, 1/7)", "equivalent_wavevectors": 2, "frequency_cm-1": 29, "speed_km_per_s": 3.8, "lifetime_ps": 9.8, "percent_of_heat": 1.2}], "heat_capacity_weighted_anharmonic_linewidth_percent_of_frequency": 6.2, "cubic_forces_at_classical_thermal_displacements_percent_of_harmonic": 23, "four_phonon_percent_of_heat_carrying_phonons_scattering": 35, "tunnelling_percent_of_conductivity": 27}, "ground_state": {"method": "r²SCAN", "program": "dft", "energy_above_hull_meV_per_atom": 55, "magnetic_order": "antiferromagnetic", "kind_of_order_is_decided_in_this_method": false}, "notes_on_the_results": {"notes": ["The direction of the lowest principal value lies 44° from a.", "The conductivity would be 56% higher without four-phonon scattering, and unchanged in the relaxation-time approximation.", "Our own correction for the longest sound waves, which phono3py's mesh samples poorly, gives 9% of the conductivity.", "The grains' walls are taken to scatter every phonon. The conductivity in grains includes 0.65 W/(m K) of tunnelling, which was calculated again with the walls' scattering added to the modes' widths. The values by axis within one grain include tunnelling.", "Tunnelling isn't calculated again for the mean values without four-phonon scattering and with one isotope of each element, but is held at 0.65 W/(m K).", "By the fitted force constants, the lowest optical mode at Γ is 73 cm⁻¹, with 71% of its kinetic energy on O (27% on O2 and 20% on O3) and 29% on Se; and the lowest mode of the waves that double the cell, at q = (0, 1/2, 1/2), is 59 cm⁻¹, with 49% of its kinetic energy on O (16% on O5 and 10% on O3), 33% on Se and 18% on Cr (18% on Cr2). A mode can be low because its atoms are heavy, so these shares needn't show which atom is held most loosely.", "At 600 K its phonons are strongly damped. Heat then also shifts their frequencies, which is left out, and can change the value by a third or more.", "A separate calculation of its harmonic spectrum, by frozen waves, found no imaginary mode at its own wavevectors.", "The remaining notes are on the crystal's structure and ground state.", "The magnetic order is undecided, since the lowest states are too close to rank with confidence.", "Without a U, the gap in r²SCAN of a compound with moments on an open d shell can be several times too narrow."]}, "run_times": {"this_property": ["Drawing of randomly displaced supercells: 4 s on 4 vCPUs (AMD EPYC).", "r²SCAN single point, 74 runs (spin-polarised): from 50 s (84 atoms, 16 k-points) to 6.4 min (140 atoms, 36 k-points) on 16 vCPUs, summing to 3.0 h.", "PBEsol+U single point, 9 runs (28 atoms, spin-polarised): from 13 s (36 k-points) to 31 s (192 k-points) on 16 vCPUs (AMD EPYC), summing to 2.4 min.", "PBEsol+U search for the lowest filling of the orbitals (28 atoms, 8 k-points, spin-polarised, light settings): 21 s on 4 vCPUs (AMD EPYC).", "PBEsol+U relaxation, 2 runs (28 atoms, spin-polarised): 49 s (120 k-points, 6 steps) and 57 s (60 k-points, 9 steps) on 16 vCPUs (AMD EPYC).", "PBEsol+U single point with band energies, 3 runs (28 atoms, 120 k-points, spin-polarised): from 25 s (bands at 31 k-points) to 46 s (bands at 198 k-points) on 16 vCPUs (AMD EPYC), summing to 1.7 min.", "PBEsol+U DFPT permittivity and Born charges with their ground state (28 atoms, 120 k-points, 390-point k-mesh for the density and further k-points of its own for the field's response, spin-polarised): 13 min on 32 vCPUs (Intel Xeon).", "phono3py and FourPhonon, phonon Boltzmann transport with three-phonon scattering and randomly sampled four-phonon processes, after a fit of force constants to given forces (14 atoms, 567 three-phonon q-points): 9.6 min on 16 vCPUs (AMD EPYC).", "Together these used 59 vCPU-hours."]}}